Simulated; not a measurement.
{"property": "migration barrier of a dopant or an impurity", "host": "Y3Al5O12", "host_structure": "garnet", "guest": "Ni", "defect": "interstitial Ni", "charge": 0, "unpaired_electrons": 0, "choice_of_charge": "A rough first look in r²SCAN tried the charges +2, +1 and 0. This one was taken as the lowest of those over part of the gap. It needn't be the stable one at a given Fermi level.", "definition": "The highest point of the lowest path that was found on which the guest can travel without end in at least one direction, counted from the defect's lowest form (a form is a relaxed local minimum), at a fixed charge and spin. As for diffusion in equilibrium, the path needn't pass through that form, though a guest that starts there has to get out of it first. The guest may take a host atom's site while that atom stays beside it (within 3.3 Å for the lowest form, unless the path has a lower one, and about 4.7 Å on the way, or 0.3 Å more in the larger cell). It leaves out the energy to form the defect, and any trapping at others.", "method": "Plane-wave PAW DFT in our DFT code, on the host's r²SCAN lattice, with the supercell fixed and all atoms free. Forms were relaxed from many starts and joined by climbing-image elastic bands, in r²SCAN at 420 eV, in 80 sites with one mean-value k-point. The search then went on from its low forms and hops in 320 sites with the Γ point. In all it took 105 relaxations and 59 bands in r²SCAN. r²SCAN's barrier is from single points on the deciding structures, at 520 eV with one mean-value k-point. HSE06's adds to each of those the change from r²SCAN to HSE06 in the 80-site cell, where both relaxed the forms and the bands. HSE06 had no search of its own. The barrier has no spin polarisation. Single points at 420 eV, with the searches' k-points, then tested the lowest form and the highest saddle against r²SCAN's triplet and, if that lay under 2.5 eV above, against a start with opposite spins. Warnings about magnetism can come from those. There is no zero-point, thermal, spin–orbit or added dispersion term.", "known_errors": "Against measured barriers of interstitials, r²SCAN missed 13 in covalent semiconductors, mostly silicon, by 0.11 eV on average (at worst 0.75 too low); 5 of H, Li and He in TiO₂, SnO₂ and In₂O₃ by 0.42 eV on average (at worst 1.15 too low); and 10 loosely measured ones, most in nitrides, by 0.43 eV on average (at worst 1.15 too low). HSE06 did about as well. None was of a halogen or in HfO₂, ZrO₂ or Al₂O₃, and a measured barrier can include trapping or be along a harder direction. The search can miss a lower form or path. A second one, with other random starts and twice the effort, moved 3 of 97 barriers by over 0.1 eV. VASP, on the same structures, came within 0.02 eV of 18 r²SCAN barriers of closed-shell defects in hosts with a gap, on average, and 0.11 at worst.", "migration_barrier_eV": {"r2SCAN": 0.64, "HSE06": 0.7}, "r2SCAN_barrier_is_for_travel": "in all three dimensions", "directions": {"about": "These are r²SCAN's as relaxed, and those by extent count from form A. Directions and planes are in the conventional cell, and stand for their equivalents, which together may span more dimensions than one path does. All but the lowest had a lighter search, and so are upper bounds.", "r2SCAN_barriers_by_extent_of_travel_eV": {"in all three dimensions": 0.64}}, "path": {"about": "Structures and energies here are r²SCAN's as relaxed, before the final single points, and energies count from form A. A letter stands for all of a form's copies by symmetry, and a hop may be taken either way. Up to five of the lowest forms are listed, with those on the path. Other atoms than those named may lie well off their sites.", "forms": {"A": {"r2SCAN_energy_eV": 0.0, "is": "Ni between the sites. Nearest to the guest are 2 O at 1.79 Å."}, "B": {"r2SCAN_energy_eV": 0.07, "is": "Ni between the sites. Nearest to the guest are 2 O at 1.81 to 1.84 Å, 1 Al at 2.15 Å and 1 O at 2.23 Å."}, "C": {"r2SCAN_energy_eV": 0.4, "is": "Ni between the sites. Nearest to the guest are 4 O at 1.86 to 2.20 Å, 1 Al at 2.25 Å and 1 Y at 2.32 Å."}, "D": {"r2SCAN_energy_eV": 0.48, "is": "Ni between the sites. Nearest to the guest are 2 O at 1.81 Å."}, "E": {"r2SCAN_energy_eV": 0.61, "is": "Ni between the sites. Nearest to the guest are 2 O at 1.83 to 1.84 Å, 1 O at 2.24 Å and 1 Al at 2.24 Å."}}, "hops": [{"hop": 1, "between": ["C", "A"], "largest_moves": "Ni by 1.0 Å", "r2SCAN_energies_along_it_eV": [0.4, 0.44, 0.27, 0.06, 0.0]}, {"hop": 2, "between": ["C", "B"], "largest_moves": "Ni by 1.7 Å", "r2SCAN_energies_along_it_eV": [0.4, 0.5, 0.64, 0.51, 0.21, 0.07], "is_the_highest": true}, {"hop": 3, "between": ["A", "B"], "largest_moves": "Ni by 1.1 Å", "r2SCAN_energies_along_it_eV": [0.0, 0.14, 0.53, 0.24, 0.07]}], "a_sequence_of_hops_that_repeats": [1, 2, 3, 1, 2, 3], "at_the_highest_saddle": "Nearest to the guest are 2 O at 1.92 Å, 2 O at 2.15 to 2.17 Å and 3 Al at 2.19 to 2.37 Å."}, "r2SCAN_as_relaxed_by_sites_in_the_supercell_eV": {"80": 0.66, "320": 0.64, "80, for the larger cell's form and saddle": 0.66}, "structures": {"about": "The cells are the host's r²SCAN ones. The atoms are those within 4.5 Å of the guest, in Å from it, as r²SCAN relaxed them. The saddle needn't lie beside the lowest form.", "space_group": "Ia-3d (230)", "conventional_cell_ang": [[12.009, 0.0, 0.0], [0.0, 12.009, 0.0], [0.0, 0.0, 12.009]], "supercell_ang": [[12.009, 12.009, 0.0], [12.009, -12.009, 0.0], [-12.009, 0.0, -12.009]], "lowest_form": ["Ni 0.00 0.00 0.00", "O 1.13 -1.35 -0.31", "O -1.35 1.14 0.31", "Al -0.12 -1.67 -1.61", "Al -1.68 -0.11 1.60", "Y 1.70 1.70 0.00", "O -0.41 -1.25 2.21", "O -1.26 -0.41 -2.22", "Al 1.47 -1.64 1.54", "Al -1.64 1.47 -1.55", "O 2.08 0.22 1.83", "O 0.21 2.09 -1.84", "O -1.25 -2.83 -0.93", "O -2.84 -1.25 0.92", "O 0.81 2.66 1.87", "O 2.66 0.82 -1.87", "Al 1.41 1.40 2.97", "Al 1.40 1.42 -2.98", "Y 2.95 -1.60 -1.54", "Y -1.60 2.95 1.53", "O 0.80 -3.42 1.19", "O 1.06 -2.22 -2.78", "O -2.23 1.07 2.78", "O -3.43 0.81 -1.20", "Y -1.59 -3.10 1.50", "Y -3.10 -1.58 -1.51", "O 3.25 -1.97 0.93", "O -1.97 3.25 -0.94", "O 0.20 0.82 4.12", "O 0.81 0.20 -4.13", "O 3.93 1.81 0.28", "O 1.81 3.94 -0.29", "O 1.80 -2.19 3.31", "O -2.20 1.81 -3.31"], "highest_saddle": ["Ni 0.00 0.00 0.00", "O 0.47 -1.82 0.38", "O -1.17 1.23 0.90", "O 1.04 1.56 -1.06", "O -1.09 -0.70 -1.74", "Al -1.83 -1.21 0.00", "Al -0.01 2.35 0.16", "Al 1.52 -0.94 1.56", "Y 1.69 -1.22 -1.45", "O 2.79 -0.38 0.45", "O 0.92 0.26 2.76", "O -2.17 -1.37 1.82", "O 1.19 2.77 1.35", "Al -1.57 0.52 -2.93", "O -3.40 -0.37 -0.28", "Y -1.52 0.55 3.06", "O -1.95 -2.89 -0.56", "Y 2.97 1.99 0.10", "O -1.19 3.38 -0.60", "Y -3.04 2.11 0.11", "Al 1.45 2.02 -2.89", "O 2.07 0.21 -3.24", "O -0.33 1.64 -3.50", "O -2.76 1.67 -2.30", "Al 1.50 2.06 3.11", "Y -0.01 -4.04 0.05", "O 2.10 -2.18 2.72", "O 0.87 -2.24 -3.33", "O 1.91 -3.50 -1.19", "Y -1.51 -2.50 -2.99", "Al -1.53 -2.48 3.06", "O -0.32 -3.62 2.47", "O -0.31 2.42 3.69", "O 3.28 1.66 2.49"]}, "warnings_in_any_run_including_those_set_aside": {"cutoff_below_recommended": "The cutoff of 420 eV is below the recommended 500 eV.", "changed_orbitals": "An atom's p, d or f electrons moved to other orbitals or atoms between two SCF runs.", "neb_electronic_states": "The barrier may be based on energies from two different electronic states.", "neb_end_point": "The last end point is at least 0.057 eV higher than another geometry on the same side of the energy maximum, so the barrier from this end point is underestimated.", "lost_moment": "An atom or the cell lost its initial magnetic moment."}, "run_times": ["a first look at one charge, with several r²SCAN relaxations side by side, in our DFT code (81 atoms): 363 s on 16 vCPUs (AMD EPYC).", "a stretch of the search, which is many r²SCAN relaxations and elastic bands, in our DFT code, 2 runs (81 to 321 atoms): 1,717 to 3,530 s each on 16 vCPUs (AMD EPYC).", "r²SCAN single point, in our DFT code, 2 runs (81 atoms): 16 s each on 16 vCPUs (AMD EPYC).", "r²SCAN single point, at the higher cutoff and on the finer mesh, in our DFT code, 5 runs (321 atoms): 71 to 106 s each on 16 vCPUs (AMD EPYC).", "relaxations in r²SCAN and then in HSE06, in our DFT code, 2 runs (81 atoms): 58 to 63 s each on 16 vCPUs (AMD EPYC).", "elastic bands in r²SCAN and then in HSE06, with their ends' relaxations, in our DFT code, 3 runs (81 atoms): 239 to 292 s each on 16 vCPUs (AMD EPYC).", "HSE06 single point, in our DFT code (81 atoms): 25 s on 16 vCPUs (AMD EPYC).", "r²SCAN single points that test a closed shell against spin-polarised states, in our DFT code (321 atoms): 448 s on 16 vCPUs (AMD EPYC).", "r²SCAN and HSE06 single points that test a closed shell against spin-polarised states, in our DFT code, 2 runs (81 atoms): 137 to 139 s each on 16 vCPUs (AMD EPYC)."]}